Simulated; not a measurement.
{"formula": "Mo3Al", "space_group": "Pm-3n", "property": "vacancy", "of": {"defect": "Al vacancy", "charge": 0}, "method": {"name": "r²SCAN supercell, relaxed in a fixed cell", "program": "dft", "known_error": "In 25 pure metals the vacancy's energy was 0.3 eV from the measured one on average and up to 1.1 eV off; no alloy or metallic compound was checked, and of magnetic compounds only two oxides, whose O vacancies were 0.3 and 0.9 eV too high."}, "notes": ["It is in a supercell of 64 atoms that repeats every 9.9 Å.", "In the compound the chemical potential of Al is at most its element's, and wherever it is lower, the vacancy costs less by as much."], "values": {"formation_energy_with_its_atom_put_in_its_element_eV": 3.9, "the_same_with_no_atom_moved_eV": 4.05, "element_as": "fcc Al (space group Fm-3m)", "change_of_net_moment_muB": 0.0}, "structure": {"cell": {"a": 4.946}, "sites": [["Mo", "6c", 0.25, 0, 0.5], ["Al", "2a", 0, 0, 0]], "relaxed_in": "r²SCAN", "starting_structure": "a calculated one from the Materials Project"}, "ground_state": {"method": "r²SCAN", "program": "dft", "energy_above_hull_meV_per_atom": 0, "magnetic_order": "none"}, "notes_on_the_results": {"notes": ["Relaxing moves the nearest atoms: 12 Mo by 0.05 Å inwards on average.", "A learned potential (PET-OMat) gave DFT its first guess, and found no other low minimum by pushing the atoms around this vacancy."]}, "run_times": {"this_property": ["The learned potential PET-OMat, relaxations of a supercell with a vacancy (63 atoms, 1 defect position): 18 s on 16 vCPUs (Intel Xeon).", "r²SCAN relaxation in a fixed cell, 2 runs (3×3×3 k-mesh, 3 steps): 54 s (63 atoms) and 58 s (64 atoms) on 16 vCPUs.", "r²SCAN single point, 4 runs (63 atoms): from 16 s (3×3×3 k-mesh) to 84 s (3×3×3 k-mesh, spin-polarised) on 16 vCPUs, summing to 3.9 min.", "r²SCAN single point, 2 runs (8 atoms): 2 s (6×6×6 k-mesh) and 7 s (2,048 k-points) on 4 vCPUs (AMD EPYC).", "Together these used 98 vCPU-minutes.", "Its runs, timed or not, include those on the perfect crystal, but not any shared ones behind its element's energy."]}}